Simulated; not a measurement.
{"formula": "TiCo", "space_group": "Pm-3m", "property": "magnetic ground state among collinear orders", "method": {"name": "r²SCAN", "program": "dft", "known_error": "On metals of V to Ni other than oxides and halides in our tests, it told rightly whether a magnet has a net moment or is an antiferromagnet in 82 of 96, made strong magnets' net moments 14% too large on average, and gave moments to 13 of 22 that have no magnetic order. Its competing phases and elements may have used one too. Put on one zero, their energies agreed within 0.13 meV per atom in nine of ten, but about one magnetic run in fifty ended in another state."}, "notes": ["The moments are spins alone, and a site's is that within a sphere whose radius is about 0.4 of its atom's shortest bond.", "The polarisation is averaged over about 0.1 eV.", "Moments that are too large can reverse the polarisation's sign, as they do in iron.", "In our tests r²SCAN made most magnetic metals' net moments too large, a few by over half. A weak moment can be several times too large, and even a large one may not be real."], "caution": "Some of these results are doubtful; see the notes after them.", "structure": {"cell": {"a": 2.988}, "sites": [["Ti", "1a", 0, 0, 0], ["Co", "1b", 0.5, 0.5, 0.5]], "relaxed_in": "r²SCAN", "starting_structure": "a calculated one from the Materials Project"}, "values": {"magnetic_order": "ferromagnetic", "kind_of_order_is_decided_in_this_method": true, "net_moment_μB_per_formula_unit": 0.89, "magnetisation_T": 0.39, "site_moments_μB": {"Ti": -0.27, "Co": 1.4}, "spin_polarisation_at_fermi_level_percent": 66, "list_of_orders": [{"order": "parallel spins", "energy_meV_per_magnetic_atom": 0}, {"order": "spins opposed in 1/6 of the Co–Co pairs at 2.99 Å", "energy_meV_per_magnetic_atom": 38}, {"order": "spins opposed in 1/3 of the Co–Co pairs at 2.99 Å", "energy_meV_per_magnetic_atom": 87}, {"order": "spins opposed in 2/3 of the Co–Co pairs at 2.99 Å", "energy_meV_per_magnetic_atom": 123}, {"order": "spins opposed in all of the Co–Co pairs at 2.99 Å", "energy_meV_per_magnetic_atom": 163}]}, "ground_state": {"method": "r²SCAN", "program": "dft", "energy_above_hull_meV_per_atom": 0}, "notes_on_the_results": {"notes": ["By their coarse meshes of k-points, the list's energies can be several meV off.", "The opposed moments on Ti are too small to count in the order's name, and over 0.5 μB they would make it ferrimagnetic.", "This is the lowest state found from seven collinear starts. The list's distances and energies, per Co, are from rougher runs with fewer k-points, on the structure relaxed from parallel spins. With the two compared states relaxed and with the full k-points, the best other state of short period lies 84 meV per Co higher. An order that turns over less often, as with two layers up and two down, lies closer to parallel spins, at +30 meV per Co with the full k-points, but isn't counted as the best other state. The list leaves out further states, from +133 up."]}}